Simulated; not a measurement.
{"formula": "FeIn2SbO7", "space_group": "Imma", "property": "electric field gradients and quadrupole couplings", "method": {"name": "r²SCAN+U (U = 2.5 eV on Fe)", "program": "dft", "known_error": "In our tests on 74 crystals, none a known magnet or with a U, 83 quadrupole couplings lay typically 10% from the measured ones, but small ones can be far off, and in four salts with nearly degenerate d orbitals Fe's Mössbauer splittings were mostly 1.6 to 3 times too large."}, "notes": ["The gradients are for atoms at rest. Vzz is the tensor's principal value of largest size. A coupling is the size of eQVzz/h, for the isotope's tabulated quadrupole moment Q (Stone, IAEA, INDC(NDS)-0833, 2021). A site's number counts its element's sites in the structure's order.", "Spin–orbit coupling is left out, which can move the gradients at and beside In and Sb. In our tests it moved some heavy elements' by next to nothing, and Bi's in Bi₂Se₃ by over half.", "The gradients are those of the magnetic state, whose order, uneven filling of the orbitals or slight distortion can give a site a gradient or an asymmetry that the structure's symmetry forbids. Where it makes a site's atoms differ, the largest is given. An NQR line leaves out the hyperfine field of that order, which would split it.", "The remaining notes are on the crystal's structure and ground state.", "In our tests on oxides, the gap in r²SCAN with a U missed measured ones by 0.5 eV on average, and was about as often too wide as too narrow.", "r²SCAN+U can choose the wrong magnetic order, or give one to a crystal that really has none."], "values": {"sites": {"Fe": {"Vzz_1e21_V_per_m2": 6.29, "asymmetry": 0.23}, "In1": {"Vzz_1e21_V_per_m2": 8.17, "asymmetry": 0.64, "isotope": "115In", "quadrupole_coupling_size_MHz": 153, "highest_NQR_line_MHz": 24.6}, "In2": {"Vzz_1e21_V_per_m2": -14.0, "asymmetry": 0.56, "isotope": "115In", "quadrupole_coupling_size_MHz": 261, "highest_NQR_line_MHz": 42.4}, "Sb": {"Vzz_1e21_V_per_m2": 9.82, "asymmetry": 0.34, "Vzz_axis": "at 33° to its shortest bond (to O)", "isotope": "121Sb", "quadrupole_coupling_size_MHz": 129, "highest_NQR_line_MHz": 37.9}, "O1": {"Vzz_1e21_V_per_m2": 2.24, "asymmetry": 0.41, "isotope": "17O", "quadrupole_coupling_size_MHz": 1.39, "highest_NQR_line_MHz": 0.404}, "O2": {"Vzz_1e21_V_per_m2": -6.73, "asymmetry": 0.69, "isotope": "17O", "quadrupole_coupling_size_MHz": 4.17, "highest_NQR_line_MHz": 1.16}, "O3": {"Vzz_1e21_V_per_m2": 1.43, "asymmetry": 0.59, "isotope": "17O", "quadrupole_coupling_size_MHz": 0.885, "highest_NQR_line_MHz": 0.251}, "O4": {"Vzz_1e21_V_per_m2": 5.77, "asymmetry": 0.68, "isotope": "17O", "quadrupole_coupling_size_MHz": 3.57, "highest_NQR_line_MHz": 0.996}}}, "structure": {"cell": {"a": 7.099, "b": 7.174, "c": 10.047}, "sites": [["Fe", "4c", 0.25, 0.25, 0.25], ["In", "4a", 0, 0, 0], ["In", "4d", 0.25, 0.25, 0.75], ["Sb", "4b", 0, 0, 0.5], ["O", "4e", 0, 0.25, 0.1502], ["O", "4e", 0, 0.25, 0.576], ["O", "4e", 0, 0.25, 0.8678], ["O", "16j", 0.2051, 0.0322, 0.372]], "relaxed_in": "r²SCAN+U (U = 2.5 eV on Fe)", "starting_structure": "a calculated one from the Alexandria database"}, "ground_state": {"method": "r²SCAN+U", "program": "dft", "energy_above_hull_meV_per_atom": 84, "magnetic_order": "antiferromagnetic"}, "notes_on_the_results": {"notes": ["By Löwdin's projections, Sb's p orbital along the axis of Vzz holds 0.59 electrons, and the two across it 0.59 each on average. These counts move charge from anions to cations, so they compare only between sites with like neighbours, and to about 0.03 electron. In our tests an imbalance of under 0.2 electron followed the gradient poorly."]}, "run_times": {"this_property": ["r²SCAN+U single point with electric field gradients (22 atoms, 144 k-points, spin-polarised): 28 s on 16 vCPUs (AMD EPYC).", "r²SCAN+U single point (22 atoms, 144 k-points, spin-polarised): 38 s on 16 vCPUs (AMD EPYC).", "Together these used 18 vCPU-minutes."]}}